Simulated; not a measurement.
{"formula": "HfSe2", "space_group": "P-3m1", "property": "point defect", "of": {"defect": "Sm on Hf's site"}, "method": {"name": "HSE06 supercell at one k-point, with the atoms relaxed from where r²SCAN+rVV10 left them after a search in PBEsol, and corrected for its size, with r²SCAN+rVV10's changes of energy in a larger supercell of 108 atoms, with the 4f electrons of Sm held in the core, as many as Sm³⁺ has", "program": "VASP 6.6.1, with our DFT code for the band gap and the permittivities, our DFT code for the step to the valence-band top and the gap's change on relaxing, and pydefect 0.10.1 for the correction", "known_error": "This sort of defect wasn't checked systematically, but donors' levels deeper than 0.1 eV were 0.3 eV from measured ones on average, and anion vacancies' 0.5 eV; any level at which the 4f shell of Sm gains or loses an electron is missing, and so is any charge that needs one; those tests had no larger supercell and no relaxation in the hybrid. Any check of this hybrid's levels against measurement, here or in the notes, used r²SCAN's step from the supercell's highest filled level to the valence-band top. None was repeated with the hybrid's own step, which is used here. That step is calculated in our DFT code, and is taken to be the same in VASP. VASP's relaxation of the perfect crystal in the hybrid isn't borne out by our DFT code, in which it raises the energy by 0.3 meV per atom, so its effect on the band edges is unsure."}, "notes": ["Charges from +1 to −1 were calculated, in a supercell of 54 atoms whose images lie 11.3 Å apart. There, at one mean-value k-point, away from Γ, VASP relaxed eight defect structures with PBEsol, and then, with r²SCAN+rVV10, the best at each charge that the defect held. A relaxation stops, often at its first step in the second functional, once it is predicted to gain under 4 meV more in the first or 8 meV in the second, and that gain is counted. One that runs out of steps may have up to 50 meV left. The size correction (after Kumagai and Oba) uses a static permittivity of 6 to 44 by axis.", "The 4f electrons of Sm are held in the core, so any band edge, level or trapping that they would bring is left out.", "Only the nearest neighbours are listed, so longer bonds may be left out.", "A shallow level's depth isn't the hybrid's own, since the model takes its mass and permittivity from the study in r²SCAN.", "The remaining notes are on the crystal's structure and ground state.", "With spin–orbit coupling a gap in r²SCAN+rVV10 is usually too narrow, so it needn't be nearer the real one than the gap without."], "caution": "The crystal's structure or ground state is in some doubt; see the notes after the results.", "values": {"host_band_gap_eV": 1.18, "stable_charges": [0, -1], "transition_levels": [{"charges": "0/-1", "above_valence_band_eV": 0.01, "below_conduction_band_eV": 1.17, "kind": "shallow acceptor"}]}, "structure": {"cell": {"a": 3.752, "c": 6.207}, "sites": [["Hf", "1a", 0, 0, 0], ["Se", "2d", "1/3", "2/3", 0.2511]], "relaxed_in": "r²SCAN+rVV10", "starting_structure": "a calculated one from the Materials Project"}, "ground_state": {"method": "r²SCAN+rVV10", "program": "our DFT code", "energy_above_hull_meV_per_atom": 0, "magnetic_order": "none"}, "notes_on_the_results": {"notes": ["VASP then relaxed the perfect cell and two of the defect's structures in HSE06, on the same lattice but without dispersion forces. The perfect cell's atoms moved by up to 0.01 Å, which gained 0.02 eV, and the defect's structures were given the same moves beforehand. The valence-band top is the perfect cell's highest level, moved by HSE06's own step from its k-point to the true top. The gap of 1.18 eV is HSE06's by our DFT code on r²SCAN's structure, plus the 0.02 eV by which relaxing widened it in the crystal's own cell. These values leave out spin–orbit coupling, which narrows the ground state's gap by 0.18 eV. The step from the perfect cell's highest filled level to the valence-band top is 0.29 eV, by two HSE06 runs in our DFT code: the relaxed perfect supercell at its one k-point, and the crystal's own cell on a k-mesh, with its atoms given that part of the supercell's moves which keeps the crystal's symmetry. Having only one k-point shifts that level, usually downwards through the exact exchange, and counting the step from it cancels that error.", "With r²SCAN+rVV10, VASP also relaxed the states that are stable or nearly so in a larger supercell, of 108 atoms whose images lie 14.4 Å apart, and corrected them likewise. That changed their energies by −0.22 eV at 0 and −0.14 eV at −1. HSE06 wasn't run in that cell, and its energies at those charges are given the same changes.", "As the Fermi level rises through the gap, the defect's charge goes from 0 to −1. (0/−1) is shallow: no deeper state of its hole was found, and a hydrogen-like model with a calculated band mass of 0.56 free-electron masses binds it by roughly 0.014 eV. No positive state was found to be stable in the gap.", "Counting from the valence-band top, the study from r²SCAN+rVV10's energies, in HSE06's gap of 1.16 eV on r²SCAN's structure, has (0/−1) shallow, about 0.014 eV from the valence-band top by a hydrogen-like model.", "At a charge of −1, it has 6 Se at 2.82 Å, where Hf had 6 Se at 2.66 Å.", "The defect's own relaxation in HSE06 gained 0.00 eV at 0 and 0.00 eV at −1.", "The remaining notes are on the crystal's structure and ground state.", "At its size, the gap in r²SCAN+rVV10 is typically 20 to 40% too narrow, by our tests, and can be under half the real one."]}, "run_times": {"this_property": ["Our DFT code, r²SCAN single point, 2 runs (3 atoms): 5 s (144 k-points) and 8 s (600 k-points) on 4 vCPUs (AMD EPYC).", "Our DFT code, r²SCAN single point with band energies, 4 runs (3 atoms): from 5 s (320 k-points, bands at 15 k-points) to 7 s (320 k-points, bands at 207 k-points) on 4 vCPUs (AMD EPYC), summing to 23 s.", "Our DFT code, HSE06 single point with band energies (3 atoms, 243 k-points, bands at 4 k-points): 40 s on 16 vCPUs (AMD EPYC).", "Our DFT code, r²SCAN DFPT Γ-point phonons, permittivity and Born charges with their ground state (3 atoms, 243 k-points, 1,125-point k-mesh for the density and further k-points of its own for the field's response): 58 s on 4 vCPUs (AMD EPYC).", "pydefect, finite-size charge corrections, 12 runs: 2 to 4 s each on 4 vCPUs, summing to 29 s.", "Our DFT code, HSE06 single point of the perfect supercell for the step to the valence-band top (54 atoms, 1 k-point): 33 s on 16 vCPUs (Intel Xeon).", "Our DFT code, HSE06 single point with band edges, on the relaxed atoms, for the step to the valence-band top (3 atoms, 256 k-points): 12 s on 16 vCPUs (Intel Xeon).", "Our DFT code, HSE06 single point with band edges for the step to the valence-band top (3 atoms, 256 k-points): 10 s on 16 vCPUs (Intel Xeon).", "Its runs, timed or not, include those on the perfect crystal, and the semilocal search for the defect's structures."]}}